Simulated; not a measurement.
{"formula": "InAlSnF6", "space_group": "Cm", "property": "piezoelectric response", "method": {"name": "r²SCAN+rVV10, from the Berry phases and stresses of strained cells, the Born charges and the vibrations at Γ, at 0 K, with the response to a field in r²SCAN", "program": "dft", "known_error": "In our tests of r²SCAN on three crystals like wurtzite, d₃₃ was 2 to 20% from the measured one, and a soft crystal's coefficients, or those whose electrons' and atoms' parts largely cancel, can be much further off."}, "notes": ["The coefficients are the independent ones of one domain, in Voigt's notation, with x along a and y in the plane of a and b. e is for a held strain, and d for a free crystal. Both change sign in the inverted crystal.", "The values leave out spin–orbit coupling.", "The remaining notes are on the crystal's structure and ground state.", "The gap of a halide in r²SCAN+rVV10 is typically 25 to 35% too narrow, by our tests."], "caution": "Some of these results are doubtful; see the notes after them.", "values": {"largest_longitudinal_e_C_per_m2": 0.48, "largest_longitudinal_d_pC_per_N": 21.8, "largest_shear_d_pC_per_N": null, "size_of_hydrostatic_d_pC_per_N": 20.0, "largest_longitudinal_g_mV_m_per_N": 179, "largest_thickness_coupling_k2_percent": 7.7, "largest_shear_thickness_coupling_k2_percent": 4.2, "largest_clamped_film_e31f_C_per_m2": 0.43, "largest_harvesting_figure_GPa": 1.7, "e_C_per_m2": {"e11": -0.37, "e12": -0.09, "e13": 0.04, "e15": -0.05, "e24": -0.17, "e26": 0.04, "e31": -0.34, "e32": -0.35, "e33": -0.44, "e35": 0.11}, "d_pC_per_N": null, "elastic_constants_GPa": {"C11": 72.7, "C12": 47.1, "C13": 10.8, "C22": 41.0, "C23": 17.1, "C33": 24.4, "C44": 15.1, "C55": 13.9, "C66": 22.7, "C15": -0.3, "C25": -0.5, "C35": 1.2, "C46": -1.7}}, "structure": {"cell": {"a": 9.117, "b": 6.019, "c": 4.92, "beta": 90.42}, "sites": [["In", "2a", 0, 0, 0], ["Al", "2a", 0.3351, 0, 0.4335], ["Sn", "2a", 0.6603, 0, 0.5322], ["F", "2a", 0.2013, 0, 0.6907], ["F", "2a", 0.4958, 0, 0.2008], ["F", "4b", 0.2395, 0.2162, 0.2507], ["F", "4b", 0.4477, 0.2078, 0.6101]], "relaxed_in": "r²SCAN+rVV10", "starting_structure": "a calculated one from the Alexandria database"}, "ground_state": {"method": "r²SCAN+rVV10", "program": "dft", "energy_above_hull_meV_per_atom": 93, "magnetic_order": "none"}, "notes_on_the_results": {"notes": ["Those differ slightly, which adds to the error of any difference between the runs, and can by itself fail a check.", "The longitudinal e is largest in size along (x, y, z) = (−0.27, 0.00, 0.96), at −0.48 C/m². Of that, +0.41 comes from the electrons with the atoms held, and −0.89 from the atoms' shifts, to which the vibration at 112 cm⁻¹ (63% F, 15% Sn and 13% In, by kinetic energy) gives −0.49.", "A plate's most nearly longitudinal thickness vibration has a coupling k² of up to 7.7%, with the plate's normal along (x, y, z) = (−0.15, 0.00, 0.99). Along it, the static permittivity with the cell held is 12.8, and the stiffness against stretching is 24 GPa. A shear thickness vibration's k² is up to 4.2%, with the normal along (x, y, z) = (−0.68, 0.00, 0.73). Its motion is along (x, y, z) = (0.40, 0.00, 0.92), with an e of 0.28 C/m² in size and a stiffness at zero field of 13.4 GPa. The static permittivity along that normal is 14.8.", "In a film that its substrate holds in the plane, the transverse coefficient e₃₁,f, which is the charge on its faces for a stretch in the plane, is up to 0.43 C/m² in size, with the film's normal along (x, y, z) = (0.41, 0.00, 0.91). With that normal, e₃₁,f is −0.43 C/m² for a stretch along (x, y, z) = (0.91, 0.00, −0.41), against −0.16 for one across that. Of the −0.43, +0.10 comes from the electrons with the atoms held, and −0.53 from the atoms' shifts. The harvesting figure e₃₁,f²/ε is up to 1.7 GPa, with the normal along (x, y, z) = (0.42, 0.00, 0.91), where the film's relative permittivity is 12.2.", "The strain coefficients d are too unsure to count one by one, since together they would change by more than a quarter with C₁₁, C₂₂, … C₆₆ each 1 GPa stiffer and the vibrations stiffer by their likely error. Most of that change comes from the elastic constants. So stiffened, the largest shear coefficient would be 21.5 pC/N. The largest longitudinal d is less sensitive, and is 21.8 pC/N in size, with the field along (x, y, z) = (−0.13, 0.00, 0.99). A plate's largest voltage coefficient g is less sensitive, and is 179 mV m/N in size, with the field along (x, y, z) = (−0.05, 0.00, 1.00). The hydrostatic coefficient, which is the polarisation that an equal pressure on all sides gives, is less sensitive, and is 20.0 pC/N in size.", "Those oversensitive figures came out as follows: the largest shear coefficient 36.3 pC/N.", "The remaining notes are on the crystal's structure and ground state.", "The crystal's relaxation began in space group P1 with 9 atoms in the primitive cell, and ended within 0.03 Å of the higher symmetry of space group Cm."]}, "run_times": {"this_property": ["r²SCAN+rVV10 finite-difference Γ-point phonons with their ground state (9 atoms, 80 k-points): 57 s on 16 vCPUs (AMD EPYC).", "r²SCAN DFPT permittivity and Born charges with their ground state (9 atoms, 80 k-points, further k-points of its own for the field's response): 12 s on 16 vCPUs (AMD EPYC).", "r²SCAN+rVV10 single point with Berry-phase polarisation, 3 runs (9 atoms, 5×5×5 k-mesh): 32 to 70 s each on 4 vCPUs, summing to 2.8 min.", "r²SCAN+rVV10 single point with Berry-phase polarisation, 10 runs (9 atoms, 5×5×5 k-mesh): 11 to 30 s each on 4 vCPUs, summing to 3.6 min.", "Together these used 44 vCPU-minutes."]}}